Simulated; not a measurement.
{"formula": "NaAcP2S6", "space_group": "P-1", "property": "spin–orbit splittings at the band edges", "method": {"name": "r²SCAN with spin–orbit coupling", "program": "dft", "known_error": "In our tests on 11 semiconductors with no atom heavier than tellurium, r²SCAN's split-off energies were typically 5% under the measured ones (in Carrier and Wei, arXiv:cond-mat/0403409), while its gaps are usually too narrow, and its spin splittings have had only one test against measurement (Sakano et al., arXiv:1205.3005)."}, "notes": ["The bands, and so the gap, were made self-consistent with spin–orbit coupling, with no atom moved.", "The crystal has an inversion, which with time reversal keeps every level twofold, so no band's spins are split.", "Coordinates of k are in the reciprocal axes of the conventional cell.", "The remaining notes are on the crystal's structure and ground state.", "The gap in r²SCAN is typically 20 to 30% too narrow, by our tests."], "structure": {"cell": {"a": 7.18, "b": 7.402, "c": 9.582, "alpha": 87.76, "beta": 85.86, "gamma": 86.8}, "sites": [["Na", "2i", 0.0115, 0.0923, 0.2203], ["Ac", "2i", 0.4868, 0.6076, 0.2503], ["P", "2i", 0.1357, 0.5395, 0.536], ["P", "2i", 0.4399, 0.8935, 0.9393], ["S", "2i", 0.105, 0.536, 0.7477], ["S", "2i", 0.1868, 0.7842, 0.4471], ["S", "2i", 0.2124, 0.8087, 0.056], ["S", "2i", 0.321, 0.3364, 0.4685], ["S", "2i", 0.3497, 0.3047, 0.0624], ["S", "2i", 0.3846, 0.9997, 0.7496]], "relaxed_in": "r²SCAN", "starting_structure": "a guess, made by putting other elements into another crystal's structure, and relaxing or resizing it with learned potentials"}, "values": {"r²SCAN_gap_without_the_coupling_eV": 3.26, "r²SCAN_gap_with_the_coupling_eV": 3.26, "valence_top_at": "zone-boundary point k = (0.5, 0, 0.5)", "conduction_bottom_at": "zone-boundary point k = (0.5, 0, 0.5)", "valence_spin_splitting_meV": 0, "valence_spin_splitting_coefficient_α_eV_Å": 0, "conduction_spin_splitting_meV": 0, "conduction_spin_splitting_coefficient_α_eV_Å": 0}, "ground_state": {"method": "r²SCAN", "program": "dft", "energy_above_hull_meV_per_atom": 0, "magnetic_order": "none"}, "notes_on_the_results": {"notes": ["Without the coupling, neither edge is a threefold level that lies clear of the other bands, so no split-off energy is given."]}, "run_times": {"this_property": ["r²SCAN+SOC single point with band energies (20 atoms, 24 k-points, with a search for the band edges over many further k-points): 24 min on 16 vCPUs (Intel Xeon)."]}}